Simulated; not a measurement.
{"formula": "CaMgAu2", "space_group": "R-3m", "property": "electric field gradients and quadrupole couplings", "method": {"name": "r²SCAN", "program": "dft", "known_error": "These runs use's own PAW data, which differ from the ground state's."}, "notes": ["The gradients are for atoms at rest. Vzz is the tensor's principal value of largest size. A coupling is the size of eQVzz/h, for the isotope's tabulated quadrupole moment Q (Stone, IAEA, INDC(NDS)-0833, 2021).", "Spin–orbit coupling is left out, which can move the gradients at and beside Au. In our tests it moved some heavy elements' by next to nothing, and Bi's in Bi₂Se₃ by over half."], "caution": "Some of these results are doubtful; see the notes after them.", "values": {"sites": {"Ca": {"Vzz_1e21_V_per_m2": -1.6, "asymmetry": 0.0, "isotope": "43Ca", "quadrupole_coupling_size_MHz": 1.58, "highest_NQR_line_MHz": 0.338}, "Mg": {"Vzz_1e21_V_per_m2": 2.23, "asymmetry": 0.0, "isotope": "25Mg", "quadrupole_coupling_size_MHz": 10.7, "highest_NQR_line_MHz": 3.22}, "Au": {"Vzz_1e21_V_per_m2": 14.7, "asymmetry": 0.0, "Vzz_axis": "along c (towards a neighbouring Ca)", "isotope": "197Au", "quadrupole_coupling_size_MHz": 194, "highest_NQR_line_MHz": 97.1}}}, "structure": {"cell": {"a": 4.659, "c": 14.086}, "sites": [["Ca", "3a", 0, 0, 0], ["Mg", "3b", 0, 0, 0.5], ["Au", "6c", 0, 0, 0.215]], "relaxed_in": "r²SCAN", "starting_structure": "a calculated one from the Alexandria database"}, "ground_state": {"method": "r²SCAN", "program": "dft", "energy_above_hull_meV_per_atom": 36, "magnetic_order": "none"}, "notes_on_the_results": {"notes": ["By Löwdin's projections in the DFT code, Au's d orbitals hold 9.78 electrons, and dxy + dx²−y² − (dxz + dyz)/2 − dz² is 0.00, with z along the axis of Vzz. These counts move charge from anions to cations, so they compare only between sites with like neighbours, and to about 0.03 electron. A positive imbalance makes Vzz more positive, but uneven p orbitals, which aren't counted, often outweigh it.", "The gradient at Au is less sure than the known error says. Those of linear gold(I) were 11 to 38% too small, and those of square-planar gold(III) up to 1.9 mm/s off, most of all where the measured one is near zero.", "At Ca and Mg, a coarser mesh of k-points may change the gradient by up to a quarter, or by 0.04 × 10²¹ V/m² where it is small.", "The remaining notes are on the crystal's structure and ground state.", "Another structure of this formula, one from Alexandria in space group P4/mmm, lies 6 meV per atom below the crystal."]}, "run_times": {"this_property": ["r²SCAN single point with electric field gradients (4 atoms, 12,096 k-points): 96 s on 4 vCPUs (Intel Xeon).", "r²SCAN single point with electric field gradients on a coarser k-mesh as a check (4 atoms, 5,488 k-points): 29 s on 4 vCPUs (Intel Xeon).", "r²SCAN single point (4 atoms, 14×14×14 k-mesh): 18 s on 4 vCPUs (AMD EPYC).", "Together these used 9.5 vCPU-minutes."]}}